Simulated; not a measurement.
{"formula": "TbZn12", "space_group": "I4/mmm", "property": "optical response and colour of a metal", "method": {"name": "r²SCAN", "program": "our DFT code", "known_error": "In our tests on 21 metals, its reflectance near 633 nm missed the measured one by 4 percentage points in the median, but by 19 to 28 in copper, TiN and AuAl₂, and in an earlier test by 38 in VN."}, "notes": ["The spectrum is that of independent particles, without local fields or spin–orbit coupling. The free electrons' damping isn't calculated, but taken as 0.1 eV. The transitions between bands are smeared by 0.1 eV, and their lifetimes, which would smooth peaks and dips, are left out.", "A reflectance is a flat surface's at normal incidence, and the colour is that of its mirror reflection in daylight. They and ε are means over polarisations. The film is free-standing and has that mean ε, and the sunlight is AM1.5G. The sphere is far smaller than the wavelength, and a value for a range is a mean over photon energy. The dip is the lowest clear local minimum from 390 to 750 nm, and its place is only rough.", "The 4f electrons of Tb are held in the core, so every transition from or to them is missing.", "The lowest plasmon is taken as the first energy at which ε₁ rises through zero with an ε₂ under 2, or under 5 if that zero is sharp. The strongest peak of energy loss can lie far higher. Over 8 eV ε₁ often grazes zero, so the plasmon can be many eV wide, and another zero could have counted. Its energy hasn't been tested against measurement.", "The remaining notes are on the crystal's structure and ground state.", "Tb is calculated as trivalent, with its 4f electrons held in the core, so their moment and levels are left out. Its PAW file is pslibrary's, regenerated with an added f projector that was set by agreement with VASP."], "values": {"unscreened_plasma_energy_of_free_electrons_eV": 5.89, "least_unscreened_plasma_energy_over_polarisations_eV": 5.11, "polarisation_of_plasmon_and_onset": "along c", "lowest_plasmon_eV": 12.37, "interband_onset_eV": null, "reflectance_percent": {"450 nm": 71, "550 nm": 66, "633 nm": 60, "650 nm": 60}, "permittivity_at_633_nm": {"ε1": 4.1, "ε2": 34}, "dip_in_reflectance": {"wavelength_nm": 660, "reflectance_percent": 60}, "interband_ε2": {"0.5 eV": 59, "0.75 eV": 52, "1 eV": 43, "1.25 eV": 32, "1.5 eV": 30, "2 eV": 35, "3 eV": 20, "5 eV": 4.7}, "colour_CIELAB": {"L*": 85, "a*": -2, "b*": -4, "C*": 5}, "sunlight_absorbed_by_an_opaque_piece_percent": 32, "daylight_through_a_10_nm_film_percent": 10, "width_of_hyperbolic_range_eV": 0.0, "absorption_of_a_small_sphere_in_water_um2_per_um3": {"400 to 700 nm": 8.0, "700 to 1350 nm": 3.9}, "mean_interband_ε2_from_800_to_2500_nm": 42}, "structure": {"cell": {"a": 8.756, "c": 5.117}, "sites": [["Tb", "2a", 0, 0, 0], ["Zn", "8f", 0.25, 0.25, 0.25], ["Zn", "8i", 0.3546, 0, 0], ["Zn", "8j", 0.2818, 0.5, 0]], "relaxed_in": "r²SCAN", "starting_structure": "a calculated one from the Materials Project"}, "ground_state": {"method": "r²SCAN", "program": "our DFT code", "energy_above_hull_meV_per_atom": 0, "magnetic_order_without_4f_moments": "none"}, "notes_on_the_results": {"notes": ["The free electrons' plasma energy is 5.89 eV (5.1 across c and 7.2 along c). The plasmon is given for light polarised along c, where the crystal conducts best. That polarisation's ε₁ first rises through zero at 2.01 eV, but with an ε₂ of 25 that is too damped to count as a plasmon. The lowest zero that is sharp, or has little loss, is the plasmon at 12.37 eV.", "Up to 8 eV, the mean ε₂ of the transitions between bands has a local peak of 39 at 2.2 eV. For light polarised along c, the ε₂ of the transitions between bands is already over 1 at 0.3 eV, the lowest energy that is looked at, so no onset is given. A clear window, in which it stays under 1 just above the plasmon, is looked for only where the plasmon lies under 5 eV.", "At 633 nm, by axis, ε is 6.9 + 39i across c and −1.4 + 24i along c. Depending on the polarisation, it reflects 61% across c and 58% along c, a contrast of 4 points by the unrounded values.", "The absorption of a small sphere of it in water has no strong, clear peak between 0.5 and 5 eV, but rises to 63 μm² per μm³ by 5 eV. The sphere's plasmon needs ε₁ near −3.5 and a small ε₂.", "From 1.40 eV to 2.01 eV, ε₁ is negative for one polarisation and positive for another, and that is the widest of several such stretches. But to count as hyperbolic it has to be larger in size than ε₂ in both, and no such range is 0.05 eV wide. Within that stretch it comes nearest at 1.84 eV, where ε is 5.9 + 34i across c and −4.1 + 24i along c."]}, "run_times": {"this_property": ["Our DFT code, r²SCAN single point with independent-particle optics (13 atoms, 320 k-points, 65 empty bands): 33 min on 4 vCPUs (AMD EPYC)."]}}